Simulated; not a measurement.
{"formula": "Rb2ZrF6", "space_group": "P-3m1", "property": "the optical frequencies, with the atoms that move in each", "method": {"name": "lattice dynamics at Γ, starting from the crystal as relaxed in BEEF-vdW", "program": "VASP 6.6.1", "run_in": "BEEF-vdW", "as_run": ["VASP calculated the vibrations at Γ from displacements in BEEF-vdW, for the relaxed crystal."], "in_general": "The harmonic frequencies at the zone centre of the primitive cell are calculated in the ground state's own method and magnetic order, for a metal or an insulator. They leave out the longitudinal shift, anharmonicity and the rest of the zone, so they can't show that a crystal is stable. Against 15 or more crystals' measurements, r²SCAN's and HSE06's highest frequency was typically 2 or 3% off, more if soft. Our DFT code gives the force constants, or VASP the forces on displaced atoms, from which our own scripts take them. The scripts impose the crystal's symmetry and the acoustic sum rule, and find the modes."}, "notes": ["VASP calculated the vibrations at Γ from displacements in BEEF-vdW, for the relaxed crystal."], "values": {"lowest_optical_vibration_at_Γ_in_cm⁻¹": 35, "highest_vibration_at_Γ_without_the_longitudinal_shift_in_cm⁻¹": 545}, "structure": {"cell": {"a": 6.321, "c": 5.004}, "sites": [["Rb", "2d", "1/3", "2/3", 0.3094], ["Zr", "1a", 0, 0, 0], ["F", "6i", 0.1555, 0.8445, 0.7761]], "relaxed_in": "BEEF-vdW", "starting_structure": "a measured one from the Crystallography Open Database"}, "notes_on_the_results": {"notes": ["Optical vibrations at Γ in cm⁻¹, each with the element that has the largest share of its kinetic energy: 35 (100% F), 64 (100% Rb), 68 (×2, 92% F), 70 (54% Rb), 81 (×2, 91% Rb), 81 (×2, 54% Rb), 141 (×2, 100% F), 146 (100% F), 175 (66% F), 216 (×2, 67% F), 229 (×2, 100% F), 245 (100% F), 431 (×2, 100% F), 462 (76% F), 468 (×2, 70% F), 545 (100% F). In a polar crystal these are the transverse frequencies.", "Each element's frequency in cm⁻¹, if one of its atoms moved in every primitive cell, all in step, with the other atoms held, as a root mean square over sites and directions: Rb 68, Zr 275 and F 285. The root mean square of all the frequencies at Γ, with the three acoustic ones as zero, is 252 cm⁻¹."]}, "run_times": {"this_calculation": ["VASP, BEEF-vdW forces in one displaced cell for Γ phonons, 7 runs (9 atoms, 80 k-points): 1.7 to 2.9 min each on 16 vCPUs, summing to 14 min."]}}